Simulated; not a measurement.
{"material": "amorphous SiO₂/largely crystalline HfO₂ with an oxide layer of 75% Mo and 25% Te", "family": "dipole layers between amorphous silica and largely crystalline hafnia", "design": {"dopant": "Te", "codopant": "Mo", "share": 75}, "added_cations_1e14_per_cm2": {"Mo": 5.44, "Te": 1.81}, "method": "Learned potentials made this structure. NEP89 quenched the two films, and PET-MAD relaxed them, and then, with every mass set to 25 u, melted the middle of the stack at 5000 K, held it at 3200 K for 4.5 ps, cooled it to 1400 K in 9 ps and then to 100 K, and relaxed it. r²SCAN at 500 eV (PAW, Γ point, dipole correction) then relaxed it for up to 12 steps, towards 0.12 eV/Å. Atoms tagged 0 stayed where the potentials put them, and those tagged 2 moved as one body. The undoped stacks' and crystalline oxides' values were calculated beforehand in the DFT code, with the same PAW files. A threshold shift is the vacuum step of a blank, which is the same stack with a layer of HfO₂, less this stack's.", "check_against_measurements": "This method missed its check: for six elements, differences between mean shifts were 0.32 V off, where 0.25 was allowed and predicting no change gives 0.44. That supports a large change's direction, and not its size. The other quantities are unchecked. No measured shift was compared for Mo. No measured shift was compared for Te.", "limits": "There is no silicon channel, gate metal or fixed charge, and the layer was put at the interface by hand. The potentials have no explicit long-range electrostatics. PET-MAD's energies favour large dipoles more than r²SCAN's do, so it probably exaggerates differences between layers. The slab's free faces can set its gap. The melt's height is fixed by an assumed volume for each oxide, which the added thickness mostly repeats.", "note": "This is one small glass. Its step scatters from glass to glass by 0.6 to 1.2 V, depending on the layer, so only the mean of many is a prediction. A state's shares are as the DFT code divides it among the atoms, and another division would give other shares.", "zero_of_the_shifts": "The blank only adds HfO₂ to HfO₂, which should shift nothing, yet its vacuum step lies 0.26 ± 0.05 V from that of the stack with no layer, for an unknown cause. So the zero of these shifts is unsure by about that much, and those from the blank were mostly more negative than the measured ones.", "threshold_shift_of_all_cells_V": {"mean": -0.479, "standard_error": 0.072, "cells": 123, "mean_from_the_stack_with_no_layer": -0.195}, "r2SCAN": {"vacuum_step_hafnia_less_silica_eV": -0.781, "slab_gap_eV": 2.237, "highest_filled_state_shares": {"O": 0.94, "Si": 0.0, "Hf": 0.04, "Mo": 0.01, "Te": 0.0}, "lowest_empty_state_shares": {"O": 0.38, "Si": 0.0, "Hf": 0.05, "Mo": 0.56, "Te": 0.01}, "threshold_shift_V": -0.309, "largest_force_left_eV_per_angstrom": 0.797, "dopants": {"Mo": {"effective_coordination_number": 4.05, "oxygen_bond_angstrom": 1.8, "share_of_its_oxygens_on_Si": 0.04, "share_of_its_oxygens_on_Hf": 0.59}, "Te": {"effective_coordination_number": 3.39, "oxygen_bond_angstrom": 1.924, "share_of_its_oxygens_on_Si": 0.57, "share_of_its_oxygens_on_Hf": 0.14}}, "Si_O_Si_bridges": 44, "oxygens_on_one_Si": 8, "O_O_bonds": 0}, "structure_from_the_learned_potentials": {"cell_angstrom": [10.5, 10.5, 31.0], "elements": "O O O Si O O Si Si O O O O O O Si O O Si Si O O O Si O O Si Si Si Si O O O Si Si O O O O O O O O O Si O Si O O O O O O Si Si Si O Si O Si O Si O O Si O Si Si O O O O O O O Hf Hf O O O Hf O O O Hf O Hf Hf O O O O Hf O Hf O O Hf O Hf O Hf O O Hf O Hf O O O O O O Hf O O O O Hf Hf Hf O O O O O Hf O Hf O O O Hf Hf Hf O O Hf O Hf O O O O O Mo O O O Te O O O O O O O Te Mo O O O O O Mo Mo Mo O Mo O O O O O O", "tags": "010101000100110001111001111100000010100001110011001100111000000011110011212111122111122221111111211112222122122221112211222111121211211221221121111111111111111111111111111111", "positions_angstrom": [[1.491, 1.993, 8.933], [2.179, 4.225, 10.272], [9.067, 2.102, 5.427], [2.965, 2.714, 18.378], [9.126, 8.83, 7.584], [2.562, 5.947, 12.245], [10.117, 4.784, 8.308], [3.852, 3.66, 6.596], [1.049, 8.034, 7.651], [5.016, 8.356, 10.356], [8.272, 7.332, 5.584], [5.706, 0.946, 8.154], [7.309, 2.182, 9.834], [0.352, 10.114, 9.221], [5.2, 6.271, 7.21], [8.322, 10.027, 5.389], [3.523, 3.583, 8.156], [0.654, 1.024, 9.937], [2.0, 4.484, 11.853], [0.443, 4.408, 12.272], [8.754, 8.92, 11.883], [2.605, 4.09, 5.684], [10.39, 8.672, 8.587], [1.481, 0.824, 11.377], [9.186, 6.321, 11.88], [8.397, 2.194, 11.04], [7.58, 10.007, 11.538], [9.611, 4.802, 11.453], [1.323, 4.971, 6.058], [8.034, 4.657, 5.781], [4.728, 7.453, 6.204], [4.507, 6.543, 8.658], [7.152, 0.854, 8.905], [3.943, 8.838, 6.5], [2.546, 7.639, 10.2], [4.949, 4.838, 6.506], [9.986, 4.791, 9.885], [9.481, 3.463, 7.604], [6.614, 1.457, 5.708], [8.233, 0.871, 7.686], [0.058, 4.29, 5.318], [7.375, 10.092, 9.912], [2.767, 3.272, 12.624], [3.876, 7.872, 9.301], [1.112, 4.947, 7.686], [1.286, 8.006, 6.039], [9.817, 1.791, 10.377], [3.69, 2.093, 10.345], [4.82, 10.1, 6.074], [6.773, 6.34, 7.472], [8.476, 3.671, 11.698], [10.008, 7.752, 9.851], [9.26, 3.594, 5.987], [5.319, 1.043, 6.564], [2.722, 2.983, 9.382], [0.082, 9.798, 15.354], [5.148, 8.33, 11.965], [9.29, 6.03, 7.669], [9.034, 8.709, 5.96], [0.013, 8.662, 5.31], [8.076, 6.075, 6.588], [2.578, 8.879, 5.65], [1.52, 6.485, 5.561], [8.101, 0.973, 6.063], [3.807, 3.526, 19.523], [2.341, 7.495, 11.812], [9.826, 7.772, 11.453], [0.812, 7.965, 12.131], [3.565, 8.89, 8.079], [4.25, 2.17, 6.168], [1.343, 10.001, 17.814], [7.984, 0.991, 12.064], [6.869, 5.343, 24.983], [7.581, 4.15, 21.834], [4.157, 5.58, 25.083], [4.42, 9.092, 21.436], [2.889, 1.305, 19.272], [0.269, 1.857, 22.992], [5.712, 5.346, 19.507], [4.273, 1.677, 25.122], [8.181, 0.228, 25.125], [4.426, 7.6, 17.721], [0.105, 1.428, 19.52], [9.407, 8.621, 21.36], [2.426, 1.252, 14.151], [6.938, 7.27, 24.297], [1.375, 3.536, 23.514], [5.235, 7.293, 25.516], [10.454, 3.46, 25.102], [5.618, 1.771, 19.488], [2.788, 8.84, 20.259], [10.266, 3.428, 19.005], [0.848, 7.115, 18.032], [3.931, 1.991, 20.994], [8.185, 1.338, 22.8], [6.658, 5.687, 15.155], [9.531, 9.05, 24.918], [2.681, 3.581, 21.847], [3.873, 5.152, 21.186], [3.291, 6.203, 19.58], [1.437, 10.403, 19.911], [7.997, 8.028, 25.69], [8.284, 6.153, 23.152], [9.147, 5.08, 24.677], [5.664, 1.927, 23.69], [9.486, 1.45, 21.247], [2.687, 2.087, 24.041], [4.867, 5.367, 23.268], [8.537, 7.08, 20.371], [2.303, 4.993, 24.52], [2.952, 10.469, 25.282], [8.456, 8.984, 23.208], [6.359, 3.849, 23.535], [0.15, 7.128, 21.879], [3.213, 9.218, 23.03], [2.513, 0.709, 21.654], [10.23, 6.74, 25.163], [4.146, 8.907, 24.752], [6.756, 3.603, 20.039], [3.82, 7.994, 15.898], [4.604, 3.627, 25.597], [5.465, 10.488, 25.243], [7.992, 3.267, 24.581], [0.164, 8.701, 19.783], [2.482, 6.362, 22.015], [9.258, 5.371, 21.363], [5.299, 3.49, 21.573], [9.358, 1.772, 24.459], [1.535, 3.396, 18.143], [0.179, 0.322, 25.07], [5.208, 7.255, 21.018], [9.388, 6.783, 18.433], [6.801, 0.087, 23.617], [1.579, 7.066, 20.064], [5.901, 7.022, 12.614], [2.85, 7.32, 24.978], [1.66, 0.191, 23.549], [4.319, 3.404, 14.857], [1.266, 6.798, 23.771], [5.771, 8.741, 23.349], [0.163, 10.282, 21.701], [10.484, 4.996, 23.097], [0.808, 8.766, 23.886], [5.35, 0.366, 21.66], [4.878, 4.736, 15.801], [0.182, 5.489, 19.756], [5.678, 8.411, 15.014], [3.638, 2.146, 16.99], [6.954, 7.305, 14.252], [6.463, 3.889, 16.817], [6.181, 9.564, 12.264], [10.034, 3.403, 21.045], [8.402, 4.646, 19.321], [5.642, 9.256, 19.59], [3.574, 8.371, 12.517], [4.118, 6.201, 15.003], [3.143, 1.461, 12.126], [6.758, 0.295, 19.493], [8.517, 3.666, 14.723], [1.88, 7.912, 15.748], [7.277, 0.174, 17.916], [7.012, 7.251, 18.321], [5.142, 1.073, 14.402], [8.23, 4.075, 16.329], [5.49, 7.103, 19.116], [0.545, 8.867, 16.694], [9.178, 2.917, 17.311], [3.754, 1.201, 15.367], [3.669, 10.038, 16.004], [9.33, 8.398, 17.214], [9.044, 5.634, 16.764], [7.972, 1.989, 19.94], [3.977, 4.771, 17.225], [8.143, 10.129, 20.602]]}, "structure_after_r2SCAN": {"cell_angstrom": [10.5, 10.5, 31.0], "elements": "O O O Si O O Si Si O O O O O O Si O O Si Si O O O Si O O Si Si Si Si O O O Si Si O O O O O O O O O Si O Si O O O O O O Si Si Si O Si O Si O Si O O Si O Si Si O O O O O O O Hf Hf O O O Hf O O O Hf O Hf Hf O O O O Hf O Hf O O Hf O Hf O Hf O O Hf O Hf O O O O O O Hf O O O O Hf Hf Hf O O O O O Hf O Hf O O O Hf Hf Hf O O Hf O Hf O O O O O Mo O O O Te O O O O O O O Te Mo O O O O O Mo Mo Mo O Mo O O O O O O", "tags": "010101000100110001111001111100000010100001110011001100111000000011110011212111122111122221111111211112222122122221112211222111121211211221221121111111111111111111111111111111", "positions_angstrom": [[1.491, 1.993, 8.933], [2.158, 4.23, 10.254], [9.067, 2.102, 5.427], [1.907, 1.662, 18.36], [9.126, 8.83, 7.584], [2.548, 5.973, 12.189], [10.117, 4.784, 8.308], [3.852, 3.66, 6.596], [1.049, 8.034, 7.651], [4.983, 8.268, 10.42], [8.272, 7.332, 5.584], [5.706, 0.946, 8.154], [7.409, 2.18, 9.811], [0.364, 10.109, 9.197], [5.2, 6.271, 7.21], [8.322, 10.027, 5.389], [3.523, 3.583, 8.156], [0.717, 0.985, 9.95], [1.99, 4.494, 11.836], [0.437, 4.435, 12.263], [8.676, 8.897, 11.854], [2.605, 4.09, 5.684], [10.39, 8.672, 8.587], [1.684, 0.7, 11.265], [9.132, 6.298, 11.844], [8.434, 2.141, 11.079], [7.494, 9.974, 11.548], [9.592, 4.79, 11.451], [1.323, 4.971, 6.058], [8.034, 4.657, 5.781], [4.728, 7.453, 6.204], [4.507, 6.543, 8.658], [7.152, 0.854, 8.905], [3.943, 8.838, 6.5], [2.495, 7.658, 10.155], [4.949, 4.838, 6.506], [9.968, 4.761, 9.88], [9.481, 3.463, 7.604], [6.614, 1.457, 5.708], [8.233, 0.871, 7.686], [0.058, 4.29, 5.318], [7.291, 10.085, 9.916], [2.738, 3.261, 12.59], [3.864, 7.864, 9.311], [1.112, 4.947, 7.686], [1.286, 8.006, 6.039], [9.899, 1.698, 10.535], [3.744, 2.14, 10.326], [4.82, 10.1, 6.074], [6.773, 6.34, 7.472], [8.504, 3.624, 11.723], [9.976, 7.759, 9.842], [9.26, 3.594, 5.987], [5.319, 1.043, 6.564], [2.723, 2.985, 9.384], [-1.078, 8.458, 15.236], [5.062, 8.308, 12.042], [9.29, 6.03, 7.669], [9.034, 8.709, 5.96], [0.013, 8.662, 5.31], [8.076, 6.075, 6.588], [2.578, 8.879, 5.65], [1.52, 6.485, 5.561], [8.101, 0.973, 6.063], [2.733, 2.456, 19.499], [2.273, 7.519, 11.765], [9.752, 7.757, 11.446], [0.745, 7.952, 12.109], [3.565, 8.89, 8.079], [4.25, 2.17, 6.168], [0.2, 8.899, 17.685], [7.898, 0.958, 12.063], [5.855, 4.202, 24.909], [6.591, 3.006, 21.784], [3.143, 4.439, 25.009], [3.373, 8.038, 21.353], [1.879, 0.19, 19.122], [-0.741, 0.715, 22.912], [4.657, 4.176, 19.739], [3.26, 0.536, 25.048], [7.167, -0.912, 25.051], [3.259, 6.874, 17.763], [-0.878, 0.312, 19.473], [8.369, 7.494, 21.267], [2.25, 0.918, 13.843], [5.925, 6.13, 24.222], [0.361, 2.395, 23.44], [4.222, 6.152, 25.442], [9.441, 2.319, 25.028], [4.615, 0.696, 19.387], [1.76, 7.719, 20.164], [9.205, 2.285, 18.932], [-0.165, 6.027, 17.92], [2.93, 0.858, 20.913], [7.176, 0.198, 22.732], [6.012, 5.161, 15.023], [8.518, 7.91, 24.844], [1.687, 2.435, 21.8], [2.9, 3.987, 21.127], [2.307, 5.088, 19.462], [0.407, 9.269, 19.801], [6.984, 6.888, 25.615], [7.27, 5.012, 23.078], [8.133, 3.939, 24.603], [4.65, 0.786, 23.615], [8.471, 0.316, 21.177], [1.674, 0.946, 23.967], [3.854, 4.226, 23.194], [7.537, 5.94, 20.267], [1.289, 3.852, 24.446], [1.938, 9.328, 25.208], [7.442, 7.843, 23.134], [5.345, 2.708, 23.461], [-0.875, 6.006, 21.811], [2.188, 8.083, 22.962], [1.534, -0.457, 21.535], [9.216, 5.599, 25.088], [3.133, 7.766, 24.678], [5.757, 2.482, 20.012], [2.932, 7.325, 15.93], [3.59, 2.486, 25.523], [4.451, 9.347, 25.169], [6.978, 2.126, 24.507], [-0.844, 7.549, 19.703], [1.474, 5.236, 21.892], [8.251, 4.245, 21.308], [4.288, 2.299, 21.545], [8.345, 0.631, 24.385], [0.482, 2.311, 18.077], [-0.834, -0.818, 24.996], [4.162, 6.239, 20.864], [8.38, 5.56, 18.362], [5.787, -1.054, 23.543], [0.57, 5.948, 20.019], [5.692, 7.037, 12.847], [1.836, 6.18, 24.904], [0.647, -0.95, 23.475], [3.67, 2.846, 14.958], [0.253, 5.657, 23.697], [4.758, 7.6, 23.275], [-0.842, 9.137, 21.604], [9.481, 3.865, 23.02], [-0.205, 7.626, 23.811], [4.336, -0.721, 21.594], [4.348, 4.22, 15.729], [-0.813, 4.374, 19.679], [4.94, 7.792, 15.426], [2.734, 1.438, 16.963], [6.413, 6.981, 14.687], [5.843, 3.014, 16.466], [6.093, 9.554, 12.289], [9.019, 2.283, 20.968], [7.399, 3.513, 19.205], [4.62, 8.245, 19.49], [3.458, 8.428, 12.49], [3.407, 5.599, 14.996], [3.227, 1.478, 12.107], [5.75, -0.807, 19.39], [7.92, 2.508, 14.531], [1.02, 6.955, 15.731], [6.322, -0.947, 17.828], [5.807, 5.98, 18.247], [4.773, 0.449, 15.07], [7.599, 2.806, 16.161], [4.263, 5.896, 19.004], [-0.478, 7.654, 16.615], [8.258, 1.528, 17.21], [3.132, 0.57, 15.391], [2.62, 9.376, 15.712], [8.236, 7.062, 17.026], [8.485, 4.253, 16.763], [7.001, 0.882, 19.846], [3.768, 4.365, 17.347], [7.13, 9.016, 20.525]]}, "run_times": ["melt and quench of 2 cells with the learned potential PET-MAD, 64 runs (174 atoms): 2,649 to 7,517 s each on 4 vCPUs (AMD EPYC, Intel Xeon).", "r²SCAN relaxation, 128 runs (174 atoms): 119 to 996 s each on 16 vCPUs (AMD EPYC, Intel Xeon).", "HSE06 single point, 4 runs (174 atoms): 611 to 1,104 s each on 16 vCPUs (AMD EPYC, Intel Xeon)."]}